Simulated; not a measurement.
{"material": "amorphous SiO₂/largely crystalline HfO₂ with an oxide layer of 75% Te and 25% La", "family": "dipole layers between amorphous silica and largely crystalline hafnia", "design": {"dopant": "Te", "codopant": "La", "share": 25}, "added_cations_1e14_per_cm2": {"La": 1.81, "Te": 5.44}, "method": "Learned potentials made this structure. NEP89 quenched the two films, and PET-MAD relaxed them, and then, with every mass set to 25 u, melted the middle of the stack at 5000 K, held it at 3200 K for 4.5 ps, cooled it to 1400 K in 9 ps and then to 100 K, and relaxed it. r²SCAN at 500 eV (PAW, Γ point, dipole correction) then relaxed it for up to 12 steps, towards 0.12 eV/Å. Atoms tagged 0 stayed where the potentials put them, and those tagged 2 moved as one body. The undoped stacks' and crystalline oxides' values were calculated beforehand in the DFT code, with the same PAW files. A threshold shift is the vacuum step of a blank, which is the same stack with a layer of HfO₂, less this stack's.", "check_against_measurements": "This method missed its check: for six elements, differences between mean shifts were 0.32 V off, where 0.25 was allowed and predicting no change gives 0.44. That supports a large change's direction, and not its size. The other quantities are unchecked. No measured shift was compared for Te.", "limits": "There is no silicon channel, gate metal or fixed charge, and the layer was put at the interface by hand. The potentials have no explicit long-range electrostatics. PET-MAD's energies favour large dipoles more than r²SCAN's do, so it probably exaggerates differences between layers. The slab's free faces can set its gap. The melt's height is fixed by an assumed volume for each oxide, which the added thickness mostly repeats.", "note": "This is one small glass. Its step scatters from glass to glass by 0.6 to 1.2 V, depending on the layer, so only the mean of many is a prediction. A state's shares are as the DFT code divides it among the atoms, and another division would give other shares.", "zero_of_the_shifts": "The blank only adds HfO₂ to HfO₂, which should shift nothing, yet its vacuum step lies 0.26 ± 0.05 V from that of the stack with no layer, for an unknown cause. So the zero of these shifts is unsure by about that much, and those from the blank were mostly more negative than the measured ones.", "threshold_shift_of_all_cells_V": {"mean": -0.716, "standard_error": 0.081, "cells": 128, "mean_from_the_stack_with_no_layer": -0.451}, "r2SCAN": {"vacuum_step_hafnia_less_silica_eV": -1.304, "slab_gap_eV": 3.031, "highest_filled_state_shares": {"Si": 0.01, "O": 0.95, "Hf": 0.03, "La": 0.0, "Te": 0.0}, "lowest_empty_state_shares": {"Si": 0.04, "O": 0.48, "Hf": 0.0, "La": 0.02, "Te": 0.46}, "threshold_shift_V": -0.39, "largest_force_left_eV_per_angstrom": 0.967, "dopants": {"La": {"effective_coordination_number": 4.9, "oxygen_bond_angstrom": 2.396, "share_of_its_oxygens_on_Si": 0.55, "share_of_its_oxygens_on_Hf": 0.27}, "Te": {"effective_coordination_number": 3.04, "oxygen_bond_angstrom": 1.904, "share_of_its_oxygens_on_Si": 0.5, "share_of_its_oxygens_on_Hf": 0.17}}, "Si_O_Si_bridges": 39, "oxygens_on_one_Si": 18, "O_O_bonds": 0}, "structure_from_the_learned_potentials": {"cell_angstrom": [10.5, 10.5, 30.0], "elements": "Si O O O O O Si O O O O O Si Si O Si O O O Si O O O Si O Si Si Si O O Si Si O Si Si Si O O O Si Si O Si O O Si O O O O O Si O Si O O O O Si O Si O Si O O O O O O O O O O O O O O O Hf Hf O O O O O Hf Hf Hf Hf O O O O O O O Hf O Hf Hf O Hf O Hf Hf O O O O O Hf O O O O O O Hf O O O Hf O O Hf Hf O Hf O O Hf O Hf Hf O Hf O O O O O O Hf Hf O La O O O Te O Te O Te Te O O Te Te O La O O O O O O", "tags": "11011111001111111000010010000111011000100000100000101010101000101110011111122212122121211121221121222221222111211212211212111112221221221112221111111111111111111111111", "positions_angstrom": [[0.533, 1.891, 11.619], [6.893, 2.398, 13.316], [5.498, 1.942, 7.808], [7.784, 6.129, 11.847], [9.914, 1.662, 12.797], [3.548, 7.792, 9.967], [2.449, 6.718, 9.467], [0.267, 1.466, 18.731], [8.62, 5.064, 6.709], [3.021, 6.167, 8.015], [1.471, 5.644, 13.101], [1.584, 5.976, 16.79], [4.947, 8.321, 10.566], [6.619, 3.124, 11.918], [10.47, 9.544, 13.867], [10.084, 1.641, 17.252], [7.923, 3.648, 11.057], [2.45, 4.68, 5.806], [6.457, 4.384, 8.037], [3.416, 8.642, 6.27], [3.221, 0.674, 7.448], [8.273, 5.708, 9.28], [1.993, 8.897, 7.065], [6.089, 3.212, 6.986], [6.658, 9.028, 17.068], [8.752, 9.887, 7.331], [2.376, 6.126, 6.5], [6.188, 8.374, 7.82], [5.011, 3.895, 5.983], [3.723, 1.434, 9.88], [4.936, 4.042, 17.673], [4.622, 0.944, 11.162], [9.232, 0.253, 6.031], [8.552, 5.141, 10.786], [5.049, 9.357, 16.624], [0.744, 7.982, 7.592], [3.233, 3.182, 7.801], [9.786, 8.64, 7.503], [1.069, 7.535, 9.121], [7.53, 5.58, 7.824], [8.826, 3.444, 6.61], [0.48, 1.343, 7.649], [0.002, 1.269, 6.089], [3.533, 9.895, 5.239], [2.138, 5.533, 10.517], [3.462, 3.5, 6.202], [7.404, 2.807, 6.138], [4.726, 8.61, 7.203], [8.807, 0.345, 8.65], [3.287, 2.171, 5.295], [5.719, 4.517, 12.078], [3.953, 1.818, 8.35], [1.465, 0.543, 11.669], [2.821, 0.724, 5.842], [4.204, 5.327, 17.104], [9.991, 2.781, 5.682], [5.868, 1.972, 11.039], [9.069, 2.975, 8.152], [6.244, 6.041, 12.351], [6.768, 6.92, 7.402], [9.789, 1.638, 8.709], [0.836, 6.633, 6.662], [1.138, 4.952, 11.705], [7.237, 9.408, 7.157], [4.976, 9.874, 11.008], [10.33, 1.871, 10.174], [3.891, 1.049, 12.608], [3.229, 7.18, 5.588], [1.272, 0.677, 5.328], [10.495, 3.121, 16.657], [10.117, 5.171, 11.13], [6.103, 8.35, 9.415], [8.853, 7.433, 19.195], [9.35, 5.475, 20.947], [8.935, 1.835, 21.092], [10.123, 5.42, 24.712], [2.066, 5.426, 24.751], [7.634, 3.678, 22.943], [2.427, 5.527, 18.466], [0.918, 0.171, 24.332], [0.081, 0.521, 16.155], [10.16, 3.67, 22.754], [2.067, 8.92, 24.751], [6.29, 4.028, 18.57], [4.867, 5.432, 24.693], [10.26, 0.184, 20.615], [3.498, 8.925, 23.216], [10.229, 3.509, 20.619], [7.855, 5.544, 19.271], [3.743, 8.842, 21.033], [4.869, 1.932, 24.694], [1.019, 9.146, 20.605], [10.16, 7.172, 22.755], [4.908, 7.177, 22.734], [1.016, 1.864, 20.988], [6.23, 2.042, 20.724], [8.751, 5.428, 23.239], [2.866, 3.892, 15.007], [8.75, 1.928, 23.238], [0.918, 7.173, 24.333], [7.636, 7.18, 22.943], [6.158, 0.18, 24.326], [4.867, 8.93, 24.69], [2.57, 8.728, 19.204], [0.919, 3.672, 24.333], [2.38, 0.172, 22.933], [4.907, 3.675, 22.738], [8.709, 10.45, 19.274], [1.021, 9.201, 17.944], [3.847, 5.369, 21.137], [6.16, 3.679, 24.326], [3.158, 0.276, 19.455], [6.413, 7.002, 18.968], [7.307, 5.43, 24.756], [8.686, 3.58, 19.341], [2.382, 3.675, 22.936], [10.123, 8.928, 24.71], [7.326, 8.907, 19.058], [6.452, 5.346, 20.86], [2.069, 1.922, 24.751], [2.461, 2.161, 17.316], [6.16, 7.18, 24.323], [3.732, 2.094, 21.061], [4.989, 8.064, 15.505], [5.088, 7.063, 20.585], [7.691, 1.726, 19.343], [7.46, 8.924, 14.278], [3.499, 1.925, 23.219], [7.31, 1.931, 24.761], [7.632, 0.182, 22.944], [5.141, 3.781, 20.685], [7.307, 8.931, 24.757], [3.498, 5.427, 23.218], [2.33, 2.12, 19.416], [2.379, 7.175, 22.931], [8.75, 8.931, 23.237], [9.04, 8.989, 21.222], [2.929, 8.703, 12.677], [1.283, 6.87, 19.485], [4.906, 0.178, 22.737], [10.127, 1.922, 24.707], [10.158, 0.168, 22.752], [10.258, 7.43, 20.629], [4.908, 0.215, 20.548], [1.298, 3.301, 11.806], [6.971, 1.561, 15.378], [6.168, 8.941, 20.667], [3.876, 3.633, 18.937], [7.966, 3.722, 15.431], [0.325, 9.05, 16.206], [6.176, 0.324, 18.93], [8.976, 10.437, 13.154], [5.07, 2.862, 16.525], [9.497, 4.607, 15.931], [6.836, 7.516, 15.31], [5.044, 0.245, 15.821], [8.756, 5.488, 17.4], [3.333, 2.248, 15.675], [2.398, 10.33, 13.239], [1.935, 8.644, 15.391], [2.802, 6.316, 14.867], [6.099, 6.287, 13.956], [5.387, 7.225, 11.668], [3.706, 6.998, 19.133], [3.95, 9.106, 17.718], [1.301, 4.042, 19.463], [8.444, 1.624, 17.321]]}, "structure_after_r2SCAN": {"cell_angstrom": [10.5, 10.5, 30.0], "elements": "Si O O O O O Si O O O O O Si Si O Si O O O Si O O O Si O Si Si Si O O Si Si O Si Si Si O O O Si Si O Si O O Si O O O O O Si O Si O O O O Si O Si O Si O O O O O O O O O O O O O O O Hf Hf O O O O O Hf Hf Hf Hf O O O O O O O Hf O Hf Hf O Hf O Hf Hf O O O O O Hf O O O O O O Hf O O O Hf O O Hf Hf O Hf O O Hf O Hf Hf O Hf O O O O O O Hf Hf O La O O O Te O Te O Te Te O O Te Te O La O O O O O O", "tags": "11011111001111111000010010000111011000100000100000101010101000101110011111122212122121211121221121222221222111211212211212111112221221221112221111111111111111111111111", "positions_angstrom": [[0.481, 2.139, 11.645], [7.271, 2.314, 13.197], [5.498, 1.942, 7.808], [7.842, 6.322, 11.789], [9.721, 2.061, 12.67], [3.544, 7.921, 9.962], [2.486, 6.793, 9.45], [0.05, 2.595, 18.551], [8.62, 5.064, 6.709], [3.021, 6.167, 8.015], [1.259, 6.062, 12.973], [1.306, 6.888, 16.635], [4.961, 8.406, 10.561], [6.723, 3.293, 11.96], [9.369, 10.287, 13.999], [9.898, 2.737, 17.064], [7.919, 3.829, 11.012], [2.45, 4.68, 5.806], [6.457, 4.384, 8.037], [3.416, 8.642, 6.27], [3.221, 0.674, 7.448], [8.274, 5.817, 9.241], [1.993, 8.897, 7.065], [6.089, 3.212, 6.986], [6.552, 10.158, 16.764], [8.752, 9.887, 7.331], [2.376, 6.126, 6.5], [6.188, 8.374, 7.82], [5.011, 3.895, 5.983], [3.778, 1.463, 9.892], [4.699, 4.998, 17.481], [4.68, 1.048, 11.177], [9.232, 0.253, 6.031], [8.579, 5.311, 10.735], [4.886, 10.22, 16.4], [0.744, 7.982, 7.592], [3.233, 3.182, 7.801], [9.786, 8.64, 7.503], [1.083, 7.567, 9.124], [7.53, 5.58, 7.824], [8.826, 3.444, 6.61], [0.48, 1.343, 7.649], [0.002, 1.269, 6.089], [3.533, 9.895, 5.239], [2.214, 5.635, 10.532], [3.462, 3.5, 6.202], [7.404, 2.807, 6.138], [4.726, 8.61, 7.203], [8.807, 0.345, 8.65], [3.287, 2.171, 5.295], [5.954, 4.656, 12.501], [3.953, 1.818, 8.35], [1.409, 0.806, 11.91], [2.821, 0.724, 5.842], [3.938, 6.249, 16.871], [9.991, 2.781, 5.682], [5.875, 2.174, 11.134], [9.069, 2.975, 8.152], [6.369, 6.285, 12.459], [6.768, 6.92, 7.402], [9.789, 1.638, 8.709], [0.836, 6.633, 6.662], [1.116, 5.178, 11.672], [7.237, 9.408, 7.157], [5.032, 9.961, 11.073], [10.386, 1.924, 10.156], [3.953, 1.284, 12.594], [3.229, 7.18, 5.588], [1.272, 0.677, 5.328], [10.194, 4.204, 16.391], [10.14, 5.293, 10.992], [6.112, 8.42, 9.418], [8.716, 8.427, 18.913], [9.192, 6.51, 20.72], [8.782, 2.868, 20.886], [9.985, 6.458, 24.501], [1.928, 6.463, 24.54], [7.496, 4.715, 22.732], [2.227, 6.52, 18.282], [0.78, 1.208, 24.121], [-0.151, 1.571, 15.997], [10.022, 4.707, 22.544], [1.929, 9.957, 24.541], [6.067, 5.046, 18.347], [4.729, 6.469, 24.482], [10.114, 1.204, 20.428], [3.36, 9.962, 23.006], [10.057, 4.55, 20.415], [7.663, 6.577, 19.002], [3.597, 9.884, 20.807], [4.731, 2.969, 24.484], [0.858, 10.166, 20.411], [10.022, 8.209, 22.544], [4.77, 8.214, 22.524], [0.861, 2.878, 20.797], [6.066, 3.067, 20.528], [8.613, 6.465, 23.028], [2.837, 4.764, 14.714], [8.612, 2.965, 23.028], [0.78, 8.21, 24.123], [7.498, 8.217, 22.733], [6.02, 1.217, 24.116], [4.729, 9.966, 24.48], [2.425, 9.724, 19.04], [0.781, 4.709, 24.123], [2.242, 1.209, 22.723], [4.769, 4.712, 22.528], [8.578, 11.478, 19.056], [0.947, 10.373, 17.764], [3.705, 6.391, 20.929], [6.022, 4.716, 24.116], [3.043, 1.313, 19.193], [6.246, 8.085, 18.723], [7.169, 6.467, 24.545], [8.512, 4.634, 19.118], [2.244, 4.712, 22.726], [9.985, 9.965, 24.5], [7.192, 9.949, 18.871], [6.304, 6.39, 20.593], [1.931, 2.958, 24.54], [2.142, 3.305, 17.136], [6.022, 8.217, 24.113], [3.576, 3.115, 20.859], [4.938, 8.864, 15.338], [4.939, 8.097, 20.369], [7.552, 2.769, 19.2], [6.759, 10.122, 13.753], [3.361, 2.962, 23.009], [7.172, 2.968, 24.55], [7.494, 1.218, 22.734], [4.975, 4.82, 20.484], [7.169, 9.968, 24.546], [3.36, 6.464, 23.008], [2.159, 3.135, 19.252], [2.241, 8.212, 22.721], [8.612, 9.968, 23.027], [8.855, 9.996, 20.979], [2.896, 9.115, 12.99], [1.106, 7.941, 19.235], [4.768, 1.215, 22.527], [9.989, 2.959, 24.497], [10.02, 1.205, 22.541], [10.082, 8.447, 20.412], [4.761, 1.268, 20.33], [1.284, 3.527, 11.859], [6.668, 2.338, 15.559], [6.016, 10.002, 20.445], [3.678, 4.631, 18.769], [7.668, 4.429, 15.06], [-0.101, 10.115, 16.251], [6.04, 1.368, 18.688], [8.369, 11.133, 12.707], [4.801, 3.719, 16.417], [9.057, 5.523, 15.566], [6.796, 8.648, 14.948], [4.716, 1.074, 15.544], [8.237, 6.418, 16.979], [3.037, 3.155, 15.525], [2.491, 10.818, 13.445], [1.252, 9.513, 15.131], [2.434, 7.117, 14.689], [6.4, 6.999, 13.925], [5.354, 7.238, 11.627], [3.536, 7.98, 18.955], [3.794, 9.989, 17.486], [1.145, 5.083, 19.326], [8.255, 2.673, 17.184]]}, "run_times": ["melt and quench of 2 cells with the learned potential PET-MAD, 64 runs (167 atoms): 2,096 to 5,328 s each on 4 vCPUs (AMD EPYC, Intel Xeon).", "r²SCAN relaxation, 128 runs (167 atoms): 142 to 1,165 s each on 16 vCPUs (AMD EPYC, Intel Xeon).", "HSE06 single point, 4 runs (167 atoms): 651 to 1,505 s each on 16 vCPUs (AMD EPYC, Intel Xeon)."]}